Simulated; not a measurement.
{"formula": "Y2Zr24O51", "space_group": "Pmm2", "property": "electric field gradients and quadrupole couplings", "method": {"name": "r²SCAN", "program": "dft", "known_error": "In our tests on 74 crystals, 83 quadrupole couplings of various elements lay typically 10% from the measured ones, and within 25% four times in five, though small ones can be far off."}, "notes": ["The gradients are for atoms at rest. Vzz is the tensor's principal value of largest size. A coupling is the size of eQVzz/h, for the isotope's tabulated quadrupole moment Q (Stone, IAEA, INDC(NDS)-0833, 2021). A site's number counts its element's sites in the structure's order.", "The remaining notes are on the crystal's structure and ground state.", "The gap in r²SCAN is typically 20 to 30% too narrow, by our tests."], "caution": "Some of these results are doubtful; see the notes after them.", "structure": {"cell": {"a": 3.601, "b": 3.617, "c": 68.058}, "sites": [["Y", "1a", 0, 0, -0.0007], ["Y", "1d", 0.5, 0.5, 0.0451], ["Zr", "1a", 0, 0, 0.0825], ["Zr", "1a", 0, 0, 0.1591], ["Zr", "1a", 0, 0, 0.2358], ["Zr", "1a", 0, 0, 0.3125], ["Zr", "1a", 0, 0, 0.3893], ["Zr", "1a", 0, 0, 0.466], ["Zr", "1a", 0, 0, 0.5428], ["Zr", "1a", 0, 0, 0.6195], ["Zr", "1a", 0, 0, 0.6962], ["Zr", "1a", 0, 0, 0.7729], ["Zr", "1a", 0, 0, 0.8494], ["Zr", "1a", 0, 0, 0.9253], ["Zr", "1d", 0.5, 0.5, 0.1208], ["Zr", "1d", 0.5, 0.5, 0.1975], ["Zr", "1d", 0.5, 0.5, 0.2742], ["Zr", "1d", 0.5, 0.5, 0.351], ["Zr", "1d", 0.5, 0.5, 0.4277], ["Zr", "1d", 0.5, 0.5, 0.5045], ["Zr", "1d", 0.5, 0.5, 0.5812], ["Zr", "1d", 0.5, 0.5, 0.6579], ["Zr", "1d", 0.5, 0.5, 0.7347], ["Zr", "1d", 0.5, 0.5, 0.8113], ["Zr", "1d", 0.5, 0.5, 0.8875], ["Zr", "1d", 0.5, 0.5, 0.9628], ["O", "1b", 0, 0.5, 0.0228], ["O", "1b", 0, 0.5, 0.0672], ["O", "1b", 0, 0.5, 0.1056], ["O", "1b", 0, 0.5, 0.144], ["O", "1b", 0, 0.5, 0.1824], ["O", "1b", 0, 0.5, 0.2208], ["O", "1b", 0, 0.5, 0.2591], ["O", "1b", 0, 0.5, 0.2975], ["O", "1b", 0, 0.5, 0.3359], ["O", "1b", 0, 0.5, 0.3743], ["O", "1b", 0, 0.5, 0.4126], ["O", "1b", 0, 0.5, 0.451], ["O", "1b", 0, 0.5, 0.4894], ["O", "1b", 0, 0.5, 0.5278], ["O", "1b", 0, 0.5, 0.5661], ["O", "1b", 0, 0.5, 0.6045], ["O", "1b", 0, 0.5, 0.6429], ["O", "1b", 0, 0.5, 0.6812], ["O", "1b", 0, 0.5, 0.7195], ["O", "1b", 0, 0.5, 0.7579], ["O", "1b", 0, 0.5, 0.7961], ["O", "1b", 0, 0.5, 0.8341], ["O", "1b", 0, 0.5, 0.8718], ["O", "1b", 0, 0.5, 0.9089], ["O", "1b", 0, 0.5, 0.9453], ["O", "1b", 0, 0.5, 0.9813], ["O", "1c", 0.5, 0, 0.06], ["O", "1c", 0.5, 0, 0.0978], ["O", "1c", 0.5, 0, 0.136], ["O", "1c", 0.5, 0, 0.1743], ["O", "1c", 0.5, 0, 0.2126], ["O", "1c", 0.5, 0, 0.251], ["O", "1c", 0.5, 0, 0.2893], ["O", "1c", 0.5, 0, 0.3277], ["O", "1c", 0.5, 0, 0.3661], ["O", "1c", 0.5, 0, 0.4044], ["O", "1c", 0.5, 0, 0.4428], ["O", "1c", 0.5, 0, 0.4812], ["O", "1c", 0.5, 0, 0.5195], ["O", "1c", 0.5, 0, 0.5579], ["O", "1c", 0.5, 0, 0.5963], ["O", "1c", 0.5, 0, 0.6347], ["O", "1c", 0.5, 0, 0.673], ["O", "1c", 0.5, 0, 0.7114], ["O", "1c", 0.5, 0, 0.7498], ["O", "1c", 0.5, 0, 0.7882], ["O", "1c", 0.5, 0, 0.8266], ["O", "1c", 0.5, 0, 0.8652], ["O", "1c", 0.5, 0, 0.9038], ["O", "1c", 0.5, 0, 0.9428], ["O", "1c", 0.5, 0, 0.9817]], "relaxed_in": "r²SCAN", "starting_structure": "a calculated one from the Materials Project"}, "values": {"sites": {"Y1": {"Vzz_1e21_V_per_m2": 11.6, "asymmetry": 0.77}, "Y2": {"Vzz_1e21_V_per_m2": -2.51, "asymmetry": 0.4}, "Zr1": {"Vzz_1e21_V_per_m2": 5.45, "asymmetry": 0.44, "isotope": "91Zr", "quadrupole_coupling_size_MHz": 23.2, "highest_NQR_line_MHz": 6.72}, "Zr2": {"Vzz_1e21_V_per_m2": 5.96, "asymmetry": 0.13, "isotope": "91Zr", "quadrupole_coupling_size_MHz": 25.4, "highest_NQR_line_MHz": 7.59}, "Zr3": {"Vzz_1e21_V_per_m2": 6.11, "asymmetry": 0.08, "isotope": "91Zr", "quadrupole_coupling_size_MHz": 26.0, "highest_NQR_line_MHz": 7.79}, "Zr4": {"Vzz_1e21_V_per_m2": 6.14, "asymmetry": 0.07, "isotope": "91Zr", "quadrupole_coupling_size_MHz": 26.1, "highest_NQR_line_MHz": 7.83}, "Zr5": {"Vzz_1e21_V_per_m2": 6.14, "asymmetry": 0.06, "isotope": "91Zr", "quadrupole_coupling_size_MHz": 26.1, "highest_NQR_line_MHz": 7.84}, "Zr6": {"Vzz_1e21_V_per_m2": 6.15, "asymmetry": 0.06, "isotope": "91Zr", "quadrupole_coupling_size_MHz": 26.2, "highest_NQR_line_MHz": 7.84}, "Zr7": {"Vzz_1e21_V_per_m2": 6.14, "asymmetry": 0.06, "isotope": "91Zr", "quadrupole_coupling_size_MHz": 26.1, "highest_NQR_line_MHz": 7.84}, "Zr8": {"Vzz_1e21_V_per_m2": 6.13, "asymmetry": 0.06, "isotope": "91Zr", "quadrupole_coupling_size_MHz": 26.1, "highest_NQR_line_MHz": 7.82}, "Zr9": {"Vzz_1e21_V_per_m2": 6.08, "asymmetry": 0.04, "isotope": "91Zr", "quadrupole_coupling_size_MHz": 25.9, "highest_NQR_line_MHz": 7.76}, "Zr10": {"Vzz_1e21_V_per_m2": 5.82, "asymmetry": 0.04, "isotope": "91Zr", "quadrupole_coupling_size_MHz": 24.8, "highest_NQR_line_MHz": 7.43}, "Zr11": {"Vzz_1e21_V_per_m2": 4.69, "asymmetry": 0.53, "isotope": "91Zr", "quadrupole_coupling_size_MHz": 19.9, "highest_NQR_line_MHz": 5.7}, "Zr12": {"Vzz_1e21_V_per_m2": -5.43, "asymmetry": 0.44, "isotope": "91Zr", "quadrupole_coupling_size_MHz": 23.1, "highest_NQR_line_MHz": 6.7}, "Zr13": {"Vzz_1e21_V_per_m2": 5.75, "asymmetry": 0.03, "isotope": "91Zr", "quadrupole_coupling_size_MHz": 24.5, "highest_NQR_line_MHz": 7.34}, "Zr14": {"Vzz_1e21_V_per_m2": 6.07, "asymmetry": 0.08, "isotope": "91Zr", "quadrupole_coupling_size_MHz": 25.8, "highest_NQR_line_MHz": 7.73}, "Zr15": {"Vzz_1e21_V_per_m2": 6.13, "asymmetry": 0.1, "isotope": "91Zr", "quadrupole_coupling_size_MHz": 26.1, "highest_NQR_line_MHz": 7.81}, "Zr16": {"Vzz_1e21_V_per_m2": 6.15, "asymmetry": 0.1, "isotope": "91Zr", "quadrupole_coupling_size_MHz": 26.2, "highest_NQR_line_MHz": 7.83}, "Zr17": {"Vzz_1e21_V_per_m2": 6.15, "asymmetry": 0.1, "isotope": "91Zr", "quadrupole_coupling_size_MHz": 26.2, "highest_NQR_line_MHz": 7.83}, "Zr18": {"Vzz_1e21_V_per_m2": 6.15, "asymmetry": 0.1, "isotope": "91Zr", "quadrupole_coupling_size_MHz": 26.2, "highest_NQR_line_MHz": 7.83}, "Zr19": {"Vzz_1e21_V_per_m2": 6.14, "asymmetry": 0.11, "isotope": "91Zr", "quadrupole_coupling_size_MHz": 26.1, "highest_NQR_line_MHz": 7.82}, "Zr20": {"Vzz_1e21_V_per_m2": 6.12, "asymmetry": 0.11, "isotope": "91Zr", "quadrupole_coupling_size_MHz": 26.0, "highest_NQR_line_MHz": 7.79}, "Zr21": {"Vzz_1e21_V_per_m2": 6.0, "asymmetry": 0.15, "isotope": "91Zr", "quadrupole_coupling_size_MHz": 25.5, "highest_NQR_line_MHz": 7.62}, "Zr22": {"Vzz_1e21_V_per_m2": 5.44, "asymmetry": 0.37, "isotope": "91Zr", "quadrupole_coupling_size_MHz": 23.2, "highest_NQR_line_MHz": 6.77}, "Zr23": {"Vzz_1e21_V_per_m2": -4.87, "asymmetry": 0.37, "isotope": "91Zr", "quadrupole_coupling_size_MHz": 20.7, "highest_NQR_line_MHz": 6.06}, "Zr24": {"Vzz_1e21_V_per_m2": -6.8, "asymmetry": 0.9, "isotope": "91Zr", "quadrupole_coupling_size_MHz": 29.0, "highest_NQR_line_MHz": 7.79}, "O1": {"Vzz_1e21_V_per_m2": -3.47, "asymmetry": 0.1, "Vzz_axis": "along c", "isotope": "17O", "quadrupole_coupling_size_MHz": 2.15, "highest_NQR_line_MHz": 0.644}, "O2": {"Vzz_1e21_V_per_m2": -0.82, "asymmetry": 0.46, "Vzz_axis": "along a", "isotope": "17O", "quadrupole_coupling_size_MHz": 0.51, "highest_NQR_line_MHz": 0.147}, "O3": {"Vzz_1e21_V_per_m2": 0.8, "asymmetry": 0.04, "Vzz_axis": "along b", "isotope": "17O", "quadrupole_coupling_size_MHz": 0.497, "highest_NQR_line_MHz": 0.149}, "O4": {"Vzz_1e21_V_per_m2": 0.84, "asymmetry": 0.26, "Vzz_axis": "along a", "isotope": "17O", "quadrupole_coupling_size_MHz": 0.518, "highest_NQR_line_MHz": 0.153}, "O5": {"Vzz_1e21_V_per_m2": 0.87, "asymmetry": 0.13, "Vzz_axis": "along b", "isotope": "17O", "quadrupole_coupling_size_MHz": 0.537, "highest_NQR_line_MHz": 0.161}, "O6": {"Vzz_1e21_V_per_m2": 0.87, "asymmetry": 0.34, "Vzz_axis": "along a", "isotope": "17O", "quadrupole_coupling_size_MHz": 0.541, "highest_NQR_line_MHz": 0.159}, "O7": {"Vzz_1e21_V_per_m2": 0.88, "asymmetry": 0.17, "Vzz_axis": "along b", "isotope": "17O", "quadrupole_coupling_size_MHz": 0.547, "highest_NQR_line_MHz": 0.163}, "O8": {"Vzz_1e21_V_per_m2": 0.88, "asymmetry": 0.35, "Vzz_axis": "along a", "isotope": "17O", "quadrupole_coupling_size_MHz": 0.545, "highest_NQR_line_MHz": 0.16}, "O9": {"Vzz_1e21_V_per_m2": 0.89, "asymmetry": 0.17, "Vzz_axis": "along b", "isotope": "17O", "quadrupole_coupling_size_MHz": 0.549, "highest_NQR_line_MHz": 0.164}, "O10": {"Vzz_1e21_V_per_m2": 0.88, "asymmetry": 0.36, "Vzz_axis": "along a", "isotope": "17O", "quadrupole_coupling_size_MHz": 0.546, "highest_NQR_line_MHz": 0.16}, "O11": {"Vzz_1e21_V_per_m2": 0.89, "asymmetry": 0.18, "Vzz_axis": "along b", "isotope": "17O", "quadrupole_coupling_size_MHz": 0.55, "highest_NQR_line_MHz": 0.164}, "O12": {"Vzz_1e21_V_per_m2": 0.88, "asymmetry": 0.36, "Vzz_axis": "along a", "isotope": "17O", "quadrupole_coupling_size_MHz": 0.547, "highest_NQR_line_MHz": 0.16}, "O13": {"Vzz_1e21_V_per_m2": 0.89, "asymmetry": 0.18, "Vzz_axis": "along b", "isotope": "17O", "quadrupole_coupling_size_MHz": 0.55, "highest_NQR_line_MHz": 0.164}, "O14": {"Vzz_1e21_V_per_m2": 0.88, "asymmetry": 0.36, "Vzz_axis": "along a", "isotope": "17O", "quadrupole_coupling_size_MHz": 0.547, "highest_NQR_line_MHz": 0.16}, "O15": {"Vzz_1e21_V_per_m2": 0.89, "asymmetry": 0.18, "Vzz_axis": "along b", "isotope": "17O", "quadrupole_coupling_size_MHz": 0.55, "highest_NQR_line_MHz": 0.164}, "O16": {"Vzz_1e21_V_per_m2": 0.89, "asymmetry": 0.36, "Vzz_axis": "along a", "isotope": "17O", "quadrupole_coupling_size_MHz": 0.548, "highest_NQR_line_MHz": 0.161}, "O17": {"Vzz_1e21_V_per_m2": 0.89, "asymmetry": 0.18, "Vzz_axis": "along b", "isotope": "17O", "quadrupole_coupling_size_MHz": 0.553, "highest_NQR_line_MHz": 0.165}, "O18": {"Vzz_1e21_V_per_m2": 0.89, "asymmetry": 0.36, "Vzz_axis": "along a", "isotope": "17O", "quadrupole_coupling_size_MHz": 0.553, "highest_NQR_line_MHz": 0.162}, "O19": {"Vzz_1e21_V_per_m2": 0.91, "asymmetry": 0.19, "Vzz_axis": "along b", "isotope": "17O", "quadrupole_coupling_size_MHz": 0.564, "highest_NQR_line_MHz": 0.168}, "O20": {"Vzz_1e21_V_per_m2": 0.93, "asymmetry": 0.37, "Vzz_axis": "along a", "isotope": "17O", "quadrupole_coupling_size_MHz": 0.577, "highest_NQR_line_MHz": 0.169}, "O21": {"Vzz_1e21_V_per_m2": 1.0, "asymmetry": 0.22, "Vzz_axis": "along b", "isotope": "17O", "quadrupole_coupling_size_MHz": 0.616, "highest_NQR_line_MHz": 0.183}, "O22": {"Vzz_1e21_V_per_m2": 1.1, "asymmetry": 0.42, "Vzz_axis": "along a", "isotope": "17O", "quadrupole_coupling_size_MHz": 0.678, "highest_NQR_line_MHz": 0.197}, "O23": {"Vzz_1e21_V_per_m2": 1.27, "asymmetry": 0.36, "Vzz_axis": "along b", "isotope": "17O", "quadrupole_coupling_size_MHz": 0.787, "highest_NQR_line_MHz": 0.23}, "O24": {"Vzz_1e21_V_per_m2": 1.39, "asymmetry": 0.68, "Vzz_axis": "along a", "isotope": "17O", "quadrupole_coupling_size_MHz": 0.858, "highest_NQR_line_MHz": 0.239}, "O25": {"Vzz_1e21_V_per_m2": -1.28, "asymmetry": 0.77, "Vzz_axis": "along c", "isotope": "17O", "quadrupole_coupling_size_MHz": 0.794, "highest_NQR_line_MHz": 0.218}, "O26": {"Vzz_1e21_V_per_m2": 1.59, "asymmetry": 0.93, "Vzz_axis": "along a", "isotope": "17O", "quadrupole_coupling_size_MHz": 0.983, "highest_NQR_line_MHz": 0.263}, "O27": {"Vzz_1e21_V_per_m2": -3.01, "asymmetry": 0.11, "Vzz_axis": "along b", "isotope": "17O", "quadrupole_coupling_size_MHz": 1.86, "highest_NQR_line_MHz": 0.557}, "O28": {"Vzz_1e21_V_per_m2": 0.95, "asymmetry": 0.06, "Vzz_axis": "along b", "isotope": "17O", "quadrupole_coupling_size_MHz": 0.589, "highest_NQR_line_MHz": 0.177}, "O29": {"Vzz_1e21_V_per_m2": 0.97, "asymmetry": 0.28, "Vzz_axis": "along a", "isotope": "17O", "quadrupole_coupling_size_MHz": 0.598, "highest_NQR_line_MHz": 0.177}, "O30": {"Vzz_1e21_V_per_m2": 0.94, "asymmetry": 0.11, "Vzz_axis": "along b", "isotope": "17O", "quadrupole_coupling_size_MHz": 0.58, "highest_NQR_line_MHz": 0.174}, "O31": {"Vzz_1e21_V_per_m2": 0.92, "asymmetry": 0.27, "Vzz_axis": "along a", "isotope": "17O", "quadrupole_coupling_size_MHz": 0.567, "highest_NQR_line_MHz": 0.168}, "O32": {"Vzz_1e21_V_per_m2": 0.91, "asymmetry": 0.09, "Vzz_axis": "along b", "isotope": "17O", "quadrupole_coupling_size_MHz": 0.566, "highest_NQR_line_MHz": 0.17}, "O33": {"Vzz_1e21_V_per_m2": 0.91, "asymmetry": 0.27, "Vzz_axis": "along a", "isotope": "17O", "quadrupole_coupling_size_MHz": 0.56, "highest_NQR_line_MHz": 0.166}, "O34": {"Vzz_1e21_V_per_m2": 0.91, "asymmetry": 0.09, "Vzz_axis": "along b", "isotope": "17O", "quadrupole_coupling_size_MHz": 0.563, "highest_NQR_line_MHz": 0.169}, "O35": {"Vzz_1e21_V_per_m2": 0.9, "asymmetry": 0.26, "Vzz_axis": "along a", "isotope": "17O", "quadrupole_coupling_size_MHz": 0.559, "highest_NQR_line_MHz": 0.165}, "O36": {"Vzz_1e21_V_per_m2": 0.91, "asymmetry": 0.09, "Vzz_axis": "along b", "isotope": "17O", "quadrupole_coupling_size_MHz": 0.562, "highest_NQR_line_MHz": 0.168}, "O37": {"Vzz_1e21_V_per_m2": 0.9, "asymmetry": 0.26, "Vzz_axis": "along a", "isotope": "17O", "quadrupole_coupling_size_MHz": 0.559, "highest_NQR_line_MHz": 0.165}, "O38": {"Vzz_1e21_V_per_m2": 0.91, "asymmetry": 0.09, "Vzz_axis": "along b", "isotope": "17O", "quadrupole_coupling_size_MHz": 0.562, "highest_NQR_line_MHz": 0.168}, "O39": {"Vzz_1e21_V_per_m2": 0.9, "asymmetry": 0.26, "Vzz_axis": "along a", "isotope": "17O", "quadrupole_coupling_size_MHz": 0.559, "highest_NQR_line_MHz": 0.165}, "O40": {"Vzz_1e21_V_per_m2": 0.91, "asymmetry": 0.09, "Vzz_axis": "along b", "isotope": "17O", "quadrupole_coupling_size_MHz": 0.562, "highest_NQR_line_MHz": 0.168}, "O41": {"Vzz_1e21_V_per_m2": 0.9, "asymmetry": 0.26, "Vzz_axis": "along a", "isotope": "17O", "quadrupole_coupling_size_MHz": 0.558, "highest_NQR_line_MHz": 0.165}, "O42": {"Vzz_1e21_V_per_m2": 0.91, "asymmetry": 0.08, "Vzz_axis": "along b", "isotope": "17O", "quadrupole_coupling_size_MHz": 0.561, "highest_NQR_line_MHz": 0.168}, "O43": {"Vzz_1e21_V_per_m2": 0.9, "asymmetry": 0.25, "Vzz_axis": "along a", "isotope": "17O", "quadrupole_coupling_size_MHz": 0.554, "highest_NQR_line_MHz": 0.164}, "O44": {"Vzz_1e21_V_per_m2": 0.89, "asymmetry": 0.06, "Vzz_axis": "along b", "isotope": "17O", "quadrupole_coupling_size_MHz": 0.552, "highest_NQR_line_MHz": 0.166}, "O45": {"Vzz_1e21_V_per_m2": 0.87, "asymmetry": 0.19, "Vzz_axis": "along a", "isotope": "17O", "quadrupole_coupling_size_MHz": 0.537, "highest_NQR_line_MHz": 0.16}, "O46": {"Vzz_1e21_V_per_m2": 0.83, "asymmetry": 0.09, "Vzz_axis": "along b", "isotope": "17O", "quadrupole_coupling_size_MHz": 0.513, "highest_NQR_line_MHz": 0.154}, "O47": {"Vzz_1e21_V_per_m2": 0.73, "asymmetry": 0.16, "Vzz_axis": "along a", "isotope": "17O", "quadrupole_coupling_size_MHz": 0.451, "highest_NQR_line_MHz": 0.135}, "O48": {"Vzz_1e21_V_per_m2": -0.59, "asymmetry": 0.85, "Vzz_axis": "along a", "isotope": "17O", "quadrupole_coupling_size_MHz": 0.365, "highest_NQR_line_MHz": 0.099}, "O49": {"Vzz_1e21_V_per_m2": -0.66, "asymmetry": 0.4, "Vzz_axis": "along b", "isotope": "17O", "quadrupole_coupling_size_MHz": 0.409, "highest_NQR_line_MHz": 0.119}, "O50": {"Vzz_1e21_V_per_m2": 1.06, "asymmetry": 0.53, "Vzz_axis": "along c", "isotope": "17O", "quadrupole_coupling_size_MHz": 0.658, "highest_NQR_line_MHz": 0.188}, "O51": {"Vzz_1e21_V_per_m2": 2.79, "asymmetry": 0.82, "Vzz_axis": "along c", "isotope": "17O", "quadrupole_coupling_size_MHz": 1.72, "highest_NQR_line_MHz": 0.47}}}, "ground_state": {"method": "r²SCAN", "program": "dft", "energy_above_hull_meV_per_atom": 55, "magnetic_order": "none"}, "notes_on_the_results": {"notes": ["By Löwdin's projections, O1's p orbital along the axis of Vzz holds 1.72 electrons, and the two across it 1.68 each on average; O27's p orbital along the axis of Vzz holds 1.66 electrons, and the two across it 1.66 each on average; O51's p orbital along the axis of Vzz holds 1.64 electrons, and the two across it 1.67 each on average. These counts move charge from anions to cations, so they compare only between sites with like neighbours, and to about 0.03 electron. In our tests an imbalance of under 0.2 electron followed the gradient poorly.", "Where the asymmetry is near 1, Vzz's sign and axis say little."]}, "run_times": {"this_property": ["r²SCAN single point with electric field gradients (77 atoms, 90 k-points): 2.8 min on 16 vCPUs (AMD EPYC).", "r²SCAN single point (77 atoms, 90 k-points): 3.8 min on 16 vCPUs (AMD EPYC).", "Together these used 1.8 vCPU-hours."]}}